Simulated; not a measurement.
{"formula": "La3PdAg3", "space_group": "Imm2", "property": "relaxed structure and formation energy", "method": {"name": "r²SCAN", "program": "dft", "known_error": "On alloys and other crystals with few anions or none in our tests, it missed measured formation enthalpies by 0.05 eV per atom and volumes by 1.5% on average. Its competing phases and elements may have used any of our builds. Put on one zero, their energies agreed within 0.13 meV per atom in nine of ten, but about one magnetic run in fifty ended in another state."}, "notes": ["A learned potential took the relaxation's first steps, and DFT finished it. No distortion of lower symmetry was looked for, except any that an order of spins or orbitals brings, so the crystal may be unstable against one.", "The hull is built from a list of measured and predicted phases of these elements, in the same method. Most of those were relaxed by a learned potential and then loosely by DFT, which in a few left the potential's cell as it was.", "In our tests the cohesive energies of 22 transition metals missed by 0.4 eV per atom on average, and a compound carries its elements' errors in proportion.", "The states at the Fermi level are averaged over about 0.1 eV.", "A label such as La1 counts that element's sites, in the structure's order.", "The formation energy is relative to double hcp La, fcc Pd (ferromagnetic in r²SCAN, unlike the real metal; the moments lower that metal by about 10 meV per Pd atom) and fcc Ag.", "Our list of phases has no other structure of this formula, so none was compared."], "values": {"formation_energy_eV_per_atom": -0.401, "energy_above_hull_meV_per_atom": 46, "cohesive_energy_eV_per_atom": 3.9, "band_gap_eV": 0.0, "states_at_fermi_level_per_eV_per_atom": 0.85, "unenhanced_sommerfeld_coefficient_mJ_per_K2_per_mol_of_atoms": 2.01, "density_g_per_cm3": 7.51, "volume_Å3_per_atom": 26.74, "magnetic_order": "none", "dimensions_of_bonding": 3, "is_polar": true, "nearest_neighbours_Å": {"Pd–Ag": 2.68, "Ag–Ag": 2.85, "La–Pd": 2.92, "La–Ag": 3.13}, "neighbours": {"La1": "2 Pd at 2.92 Å, 5 Ag (4 at 3.16 and 1 at 3.62 Å) and 2 La at 3.92 Å", "La2": "7 Ag (2 at 3.13, 4 at 3.21 and 1 at 3.41 Å) and 2 La at 3.92 Å", "La3": "4 Pd at 3.33 Å, 8 Ag (2 at 3.38, 4 at 3.40 and 2 at 3.57 Å) and 2 La at 3.92 Å", "Pd": "3 Ag (1 at 2.68 and 2 at 2.81 Å) and 6 La (2 at 2.92 and 4 at 3.33 Å)", "Ag1": "2 Pd at 2.81 Å (116° apart) and 7 La (4 at 3.16, 2 at 3.38 and 1 at 3.41 Å)", "Ag2": "2 Ag at 2.85 Å (113° apart) and 7 La (4 at 3.21, 2 at 3.57 and 1 at 3.62 Å)", "Ag3": "1 Pd at 2.68 Å, 2 Ag at 2.85 Å and 6 La (2 at 3.13 and 4 at 3.40 Å)"}, "shortest_distances_of_other_pairs_Å": {"Pd–Pd": 3.92}, "lowest_mixture_of_other_formulas": [{"formula": "LaAg2", "space_group": "Imma", "share_of_atoms": 0.429, "formation_energy_eV_per_atom": -0.3, "structure_is_from": "the Materials Project"}, {"formula": "LaPd", "space_group": "Cmcm", "share_of_atoms": 0.286, "formation_energy_eV_per_atom": -0.844, "structure_is_from": "the Materials Project"}, {"formula": "LaAg", "space_group": "Pnma", "share_of_atoms": 0.286, "formation_energy_eV_per_atom": -0.268, "structure_is_by_analogy": true}], "energy_above_that_mixture_meV_per_atom": 46}, "structure": {"cell": {"a": 3.918, "b": 4.766, "c": 20.053}, "sites": [["La", "2a", 0, 0, 0], ["La", "2a", 0, 0, 0.3633], ["La", "2b", 0, 0.5, 0.1705], ["Pd", "2b", 0, 0.5, 0.6078], ["Ag", "2a", 0, 0, 0.5332], ["Ag", "2a", 0, 0, 0.8193], ["Ag", "2b", 0, 0.5, 0.7414]], "relaxed_in": "r²SCAN", "before_relaxation": {"source": "a calculated one from the Alexandria database", "space_group": "Imm2", "cell": {"a": 3.915, "b": 4.799, "c": 20.141}, "sites": [["La", "2a", 0, 0, 0], ["La", "2a", 0, 0, 0.3658], ["La", "2b", 0, 0.5, 0.1711], ["Pd", "2b", 0, 0.5, 0.6089], ["Ag", "2a", 0, 0, 0.5335], ["Ag", "2a", 0, 0, 0.8216], ["Ag", "2b", 0, 0.5, 0.743]]}}, "notes_on_the_results": {"notes": ["No lower state came from starting with parallel or opposed spins."]}, "run_times": {"relaxation_and_ground_state": ["The learned potential PET-MAD, first guess at the structure, which DFT may not use (7 atoms): 10 s on 4 vCPUs (AMD EPYC).", "r²SCAN single point, 9 runs (7 atoms): from 22 s (240 k-points, light settings) to 2.2 min (240 k-points, spin-polarised, light settings) on 4 vCPUs (Intel Xeon), summing to 8.9 min.", "r²SCAN single point, 4 runs (14 atoms, spin-polarised, light settings): from 39 s (96 k-points) to 2.2 min (100 k-points) on 16 vCPUs (Intel Xeon), summing to 5.9 min.", "r²SCAN relaxation (7 atoms, 200 k-points, 5 steps): 16 s on 16 vCPUs (Intel Xeon).", "r²SCAN single point with band energies (7 atoms, 240 k-points, bands at 239 k-points): 29 s on 16 vCPUs (Intel Xeon).", "Together these used 2.4 vCPU-hours."]}}